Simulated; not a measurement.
{"formula": "C10H10Cl2N2O4", "space_group": "P2_1/c", "property": "spin–orbit splittings at the band edges", "method": {"name": "r²SCAN with spin–orbit coupling", "program": "dft", "known_error": "In our tests on 11 semiconductors with no atom heavier than tellurium, r²SCAN's split-off energies were typically 5% under the measured ones (in Carrier and Wei, arXiv:cond-mat/0403409), while its gaps are usually too narrow, and its spin splittings have had only one test against measurement (Sakano et al., arXiv:1205.3005)."}, "notes": ["The bands, and so the gap, were made self-consistent with spin–orbit coupling, with no atom moved.", "The crystal has an inversion, which with time reversal keeps every level twofold, so no band's spins are split.", "Coordinates of k are in the reciprocal axes of the conventional cell.", "The remaining notes are on the crystal's structure and ground state.", "In a crystal of molecules, the gap in r²SCAN+rVV10 was typically 35 to 45% narrower than by G₀W₀ in our tests."], "values": {"r²SCAN_gap_without_the_coupling_eV": 3.38, "r²SCAN_gap_with_the_coupling_eV": 3.38, "valence_top_at": "Γ", "conduction_bottom_at": "near k = (0.12, 0.46, 0.08)", "valence_spin_splitting_meV": 0, "valence_spin_splitting_coefficient_α_eV_Å": 0, "conduction_spin_splitting_meV": 0, "conduction_spin_splitting_coefficient_α_eV_Å": 0}, "structure": {"cell": {"a": 8.805, "b": 5.084, "c": 12.632, "beta": 112.86}, "sites": [["C", "4e", 0.0237, 0.197, 0.434], ["C", "4e", 0.1185, 0.5465, 0.109], ["C", "4e", 0.144, 0.1564, 0.5438], ["C", "4e", 0.3727, 0.5995, 0.8951], ["C", "4e", 0.4694, 0.1439, 0.3953], ["H", "4e", 0.2104, 0.5828, 0.194], ["H", "4e", 0.242, 0.5466, 0.8584], ["H", "4e", 0.3362, 0.203, 0.1681], ["H", "4e", 0.3478, 0.6177, 0.5117], ["H", "4e", 0.3946, 0.7381, 0.8361], ["O", "4e", 0.2784, 0.187, 0.0829], ["O", "4e", 0.4403, 0.2333, 0.8043], ["N", "4e", 0.4141, 0.722, 0.0063], ["Cl", "4e", 0.0536, 0.0562, 0.8494]], "relaxed_in": "r²SCAN+rVV10", "starting_structure": "a measured one from the Crystallography Open Database"}, "ground_state": {"method": "r²SCAN+rVV10", "program": "dft", "energy_above_hull_meV_per_atom": 241, "magnetic_order": "none"}, "notes_on_the_results": {"notes": ["Without the coupling, neither edge is a threefold level that lies clear of the other bands, so no split-off energy is given."]}, "run_times": {"this_property": ["r²SCAN single point, 2 runs (56 atoms): 8 s (18 k-points) and 25 s (80 k-points) on 16 vCPUs (Intel Xeon).", "r²SCAN single point with band energies, 3 runs (56 atoms, 18 k-points): from 8 s (bands at 30 k-points) to 25 s (bands at 55 k-points) on 16 vCPUs, summing to 57 s.", "r²SCAN+SOC single point with band energies (56 atoms, 18 k-points, with a search for the band edges over many further k-points): 33 s on 16 vCPUs (Intel Xeon).", "Together these used 33 vCPU-minutes."]}}